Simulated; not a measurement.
{"formula": "Sr2Cu3Ge5", "space_group": "Ibam", "property": "plasma frequency and Fermi velocity", "method": {"name": "r²SCAN", "program": "The DFT code and BoltzTraP2 26.3.1", "known_error": "In our tests on 28 metals, its plasma frequencies missed the measured ones by 13% in the median and were mostly too high, most of all in the magnets Fe and FeSn, at 1.7 and 2.6 times the measured."}, "notes": ["BoltzTraP2 interpolated the bands from 4385 irreducible k-points. The sums over the Fermi surface are at 300 K, without spin–orbit coupling. The plasma frequency is Drude's, unscreened. All electrons are taken to have one mean free path λ, which isn't calculated. Correlations that make electrons heavier are left out."], "values": {"plasma_frequency_eV": 3.79, "rms_fermi_velocity_1e5_m_per_s": 6.05, "resistivity_times_mean_free_path_1e-16_ohm_m2": 22.9, "lowest_plasma_frequency_eV": 3.12, "highest_plasma_frequency_eV": 4.61, "resistivity_times_mean_free_path_along_best_axis_1e-16_ohm_m2": 15.8, "resistivity_times_mean_free_path_along_worst_axis_1e-16_ohm_m2": 35.4}, "structure": {"cell": {"a": 10.349, "b": 12.145, "c": 6.049}, "sites": [["Sr", "8j", 0.2434, 0.3738, 0], ["Cu", "4a", 0, 0, 0.25], ["Cu", "8j", 0.1221, 0.6311, 0], ["Ge", "4b", 0.5, 0, 0.25], ["Ge", "8g", 0, 0.2419, 0.25], ["Ge", "8j", 0.1411, 0.1145, 0]], "relaxed_in": "r²SCAN", "starting_structure": "a calculated one from the Alexandria database"}, "ground_state": {"method": "r²SCAN", "program": "dft", "energy_above_hull_meV_per_atom": 35, "magnetic_order": "none"}, "notes_on_the_results": {"notes": ["The plasma frequency is 4.61 eV along c, 3.48 along b and 3.12 along a, with a root mean square of 3.79. On their own k-mesh, these sums have 0.29 states per eV and atom at the Fermi level.", "The resistivity times λ is 15.8 × 10⁻¹⁶ Ω m² along c, 25.4 along b and 35.4 along a, with a harmonic mean of 22.9."]}, "run_times": {"this_property": ["r²SCAN single point with band energies, 18 runs (20 atoms, 144 k-points): from 35 s (bands at 51 k-points) to 4.3 min (bands at 731 k-points) on 16 vCPUs, summing to 47 min.", "BoltzTraP2, band interpolation and Boltzmann transport, 5 runs (20 atoms, 6 bands): from 4 s (51 irreducible k-points) to 17 s (1,718 irreducible k-points) on 4 vCPUs (Intel Xeon), summing to 36 s.", "BoltzTraP2, band interpolation and Boltzmann transport (20 atoms, 6 bands, 4,385 irreducible k-points): 46 s on 32 vCPUs (AMD EPYC).", "Together these used 13 vCPU-hours."]}}